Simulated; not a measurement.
{"series": "Knocking O, kicked with any ligands of its own, off bare α-quartz SiO₂(0001), closed by siloxane bridges, along the normal, after a modification (added HF)", "what_changes": "the coverage, and with it the site", "about": "These values are gathered from the members' own records, and the series may have further members that aren't given here. A pair of members is compared in the methods that have both. The methods disagree on it if two put it in opposite orders, each by more than any stated margin, and it's otherwise too close to tell if one is within that margin. Signs are counted likewise. A percentage is null where the mean size is within the margin. Agreement between methods doesn't show that they're right.", "quantities": [{"quantity": "the least kick that takes it off, in eV", "methods_and_checks": ["Molecular dynamics in r²SCAN in VASP, on few k-points, with each threshold found to within 3%. Where surfaces are compared, each has one site, chosen for its few bonds to the host, and beside a foreign atom if any is. It needn't be the easiest site. A group's atoms all get the same velocity, and the threshold for a recoil of just one of them could be quite different. A sample was searched again in other functionals. Three thresholds in r²SCAN were checked against electron-beam damage. A threshold's largest part is the energy to free an atom, which was checked by 24 elements' cohesive energies, without zero-point or spin–orbit terms. In r²SCAN those are a mean of 0.36 eV (6%) off, and the differences between elements 0.51 eV (25%), of which 94% have the right sign. The three thresholds meet the marks that were set beforehand, and those differences miss theirs, of 20%. Neither check has a surface of this sort, so it's unchecked."], "members": [{"member": "none: O from atom 77, with 2 bonds to Si", "r²SCAN": 10.2}, {"member": "10 in the cell, or 7.0 per nm²: H₂O from atom 63, with 0 bonds to the rest", "r²SCAN": 0.808}]}, {"quantity": "the frozen removal energy, in eV", "methods_and_checks": ["In VASP, on few k-points. The energy to take the kicked atoms far away with every atom frozen, theirs and the slab's, as single points on the r²SCAN structure. The slab and the free atoms are each neutral, and each the lowest that a few starting spins led to. The other methods start from r²SCAN's electronic states, and only rVV10 has long-range dispersion. Nothing relaxes, so it's more than a desorption energy. It can't be measured."], "members": [{"member": "none: O from atom 77, with 2 bonds to Si", "r²SCAN": 9.03, "r²SCAN+rVV10": 9.1, "PBEsol": 9.23, "RPBE": 8.29, "HSE06": 8.78}, {"member": "10 in the cell, or 7.0 per nm²: H₂O from atom 63, with 0 bonds to the rest", "r²SCAN": 0.8, "r²SCAN+rVV10": 0.88, "PBEsol": 0.82, "RPBE": 0.5, "HSE06": 0.71}], "agreement": {"margin": 0.1, "all methods": {"on_each_member's_sign": {"agree": 2, "disagree": 0}, "on_each_pair's_order": {"agree": 1, "disagree": 0}}, "r²SCAN+rVV10 against r²SCAN": {"on_each_member's_sign": {"agree": 2, "disagree": 0}, "on_each_pair's_order": {"agree": 1, "disagree": 0}, "mean_difference": 0.075, "mean_absolute_difference_as_percent_of_the_mean_size": 1.5, "mean_absolute_difference_in_changes_between_members_as_percent_of_their_mean_size": 0.1}, "PBEsol against r²SCAN": {"on_each_member's_sign": {"agree": 2, "disagree": 0}, "on_each_pair's_order": {"agree": 1, "disagree": 0}, "mean_difference": 0.11, "mean_absolute_difference_as_percent_of_the_mean_size": 2.2, "mean_absolute_difference_in_changes_between_members_as_percent_of_their_mean_size": 2.2}, "RPBE against r²SCAN": {"on_each_member's_sign": {"agree": 2, "disagree": 0}, "on_each_pair's_order": {"agree": 1, "disagree": 0}, "mean_difference": -0.52, "mean_absolute_difference_as_percent_of_the_mean_size": 10.6, "mean_absolute_difference_in_changes_between_members_as_percent_of_their_mean_size": 5.3}, "HSE06 against r²SCAN": {"on_each_member's_sign": {"agree": 2, "disagree": 0}, "on_each_pair's_order": {"agree": 1, "disagree": 0}, "mean_difference": -0.17, "mean_absolute_difference_as_percent_of_the_mean_size": 3.5, "mean_absolute_difference_in_changes_between_members_as_percent_of_their_mean_size": 1.9}}}]}